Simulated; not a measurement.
{"formula": "Bi2GaAlO6", "space_group": "P2_1/c", "property": "barrier to an ion's migration", "of": {"ion": "Al", "charge": 3, "mechanism": "vacancy", "path": "the easiest"}, "method": {"name": "HSE06 in a supercell, on paths from nudged elastic bands in the learned potential PET-MAD", "program": "The DFT code, with UPET 0.3.1 and ASE 3.30 for the paths", "known_error": "In our tests on 21 barriers of charged defects in insulators, nearly all of them vacancies, HSE06 missed the measured one by 0.16 eV on average and was too low in 17, where r²SCAN missed by 0.13 eV; none of those had a charge of over 2, for which supercells err more; the highest of those barriers is about 2.7 eV."}, "notes": ["The barrier is the least energy, above the lowest form of one isolated vacancy, at which the hops that were found join into an endless path. The energy to make the vacancy, its binding to other defects, and zero-point motion are left out.", "The potential's own figures and the size corrections come from structures that the learned potential PET-MAD relaxed and DFT didn't. The potential was trained on r²SCAN, and has no notion of charge.", "Each energy has its own size correction, for the strain between the defect and its periodic copies, which the potential finds in a cell of 320 atoms. By a sum over point charges, the charge's interaction with its copies makes the barrier too high by about 1.6 eV divided by the static permittivity, which wasn't calculated.", "HSE06 samples the supercell's whole zone with one special k-point.", "Fixed settings of the search for hops, unless a run says otherwise: BFGS relaxes the defect's forms to 0.015 eV/Å or for 150 steps, whichever comes first. Each hop is first relaxed halfway along, in up to 5 of the roomiest ways past the atoms in between. Only hops that may bear on a barrier, and a few more, get a band, by one of those ways. Another way gets one only if its middle lies below that band's top, so a lower way can be missed. A band starts with 5 to 9 images between its ends, and has springs of 1 eV/Å² and the improved tangent. FIRE moves it to 0.3 eV/Å or for 25 steps, and then, with its top image climbing and looser limits for the others, to 0.04 eV/Å or for 80 steps. A band that passes a resting place is split there. A top image that hasn't settled is then moved on its own, by BFGS. A hop is given up if its ends relax to other places, if over 0.12 eV/Å is left on its top image, or if an atom jumps over 2.2 Å between images. In a larger cell BFGS relaxes each form and saddle to 0.01 eV/Å or for 110 steps, with a saddle kept from moving along its unstable mode, or along its band if none is found. It counts as lost there if its fastest atom's distance to one of its 4 nearest neighbours changes by over 0.3 Å. Any band still running 120 minutes into the search is stopped, and so is any relaxation at 180 minutes.", "Fixed settings of the denser bands in PET-MAD: up to 12 hops that still have no saddle, and may decide the easiest path or the barrier that was asked for, get such bands from two starts, and keep the lower. Those have 7 to 35 images between their ends, whatever number the run has set, and springs of 5 eV/Å². FIRE moves them whole for up to 250 steps, and only then do their top images climb, by BFGS. They are given up 220 minutes into the search, and in this potential the search's other two limits on time are 180 minutes longer than usual.", "Fixed settings of DFT's correction of a hop: it takes up to 10 quasi-Newton steps, which start from the potential's force constants and move no atom over 0.2 Å. They end once the next is predicted to change the energy by under 0.02 eV, or 0.06 after the last that is allowed, and that change is added. A saddle whose first forces reach 0.15 eV/Å (rms) is also tested by a step off it, if any step is left. HSE06 takes its own such steps after the semilocal functional's, from that one's geometry and force constants wherever it has settled the cell.", "The values leave out spin–orbit coupling.", "The remaining notes are on the crystal's structure and ground state.", "With spin–orbit coupling a gap in r²SCAN is usually too narrow, so it needn't be nearer the real one than the gap without."], "caution": "Some of these results are doubtful; see the notes after them.", "values": {"barrier_by_its_own_sites_alone_eV": 6.25, "path_crosses_the_crystal": "along ⟨110⟩, or along a like direction in a separate row", "hops_calculated_in_DFT": [{"between": "two Al sites", "length_Å": 7.67, "direction": "along ⟨110⟩", "saddle_above_the_lowest_form_eV": 6.25}, {"between": "two Al sites", "length_Å": 7.67, "direction": "along ⟨110⟩", "saddle_above_the_lowest_form_eV": 7.1}], "neighbours_of_the_moving_ion": {"at_the_limiting_saddle": "4 O at 1.74 to 1.87 Å, 1 more O at 2.46 Å and 1 Ga at 2.46 Å", "nearest_other_atom_there": "Bi at 2.48 Å", "nearest_O_there_had_they_not_moved": "1.26 to 2.32 Å", "nearest_O_when_it_is_on_its_lattice_site": "6 at 1.93 Å"}, "size_correction_in_the_barrier_eV": -0.29, "by_the_learned_potential_alone": {"barrier_by_its_own_sites_alone_eV": 6.4, "energies_along_the_limiting_hop_without_size_correction_eV": [0.0, 0.09, 0.49, 2.35, 3.73, 4.46, 5.73, 6.46, 6.32, 6.32, 6.43, 6.53, 6.68, 6.57, 6.46, 6.61, 5.88, 5.35, 4.79, 4.74, 5.04, 6.16, 5.88, 5.63, 5.59, 5.62, 6.05, 6.14, 6.2, 6.4, 6.15, 5.57, 4.44, 3.53, 1.37, 0.31, 0.0], "limiting_hop_bows_by_Å": 2.9}}, "structure": {"cell": {"a": 5.373, "b": 5.473, "c": 9.345, "beta": 125.06}, "sites": [["Bi", "4e", 0.2438, 0.0435, 0.7502], ["Ga", "2a", 0, 0, 0], ["Al", "2d", 0.5, 0, 0.5], ["O", "4e", 0.1768, 0.2065, 0.4625], ["O", "4e", 0.2575, 0.7152, 0.4619], ["O", "4e", 0.3297, 0.0191, 0.2547]], "relaxed_in": "r²SCAN", "starting_structure": "a calculated one from the Alexandria database"}, "ground_state": {"method": "r²SCAN", "program": "dft", "energy_above_hull_meV_per_atom": 80, "magnetic_order": "none"}, "notes_on_the_results": {"notes": ["Only hops between Al's own sites were tried, and the limiting one is 7.67 Å long, while Ga has like sites 3.82 Å from them. A path by way of those is probably lower, so this needn't be Al's real barrier. In three zinc-blende alloys, an ion's barrier by such long hops was 1.7 to 2.3 times that by short ones, at a composition where it had most of the sites.", "The supercell has 80 atoms and repeats every 10.7 Å, with the crystal's lattice held. The vacancy is made by removing Al³⁺, against a uniform background charge, so no polaron goes with it. A real vacancy may take a lower charge than that. The lattice is r²SCAN's, and HSE06's own could give another barrier. The potential has no notion of charge, so its own energies may be those of another charge.", "In PET-MAD the perfect supercell is slightly unstable: relaxed from small random shifts, its atoms end up to 0.19 Å from their sites, and its energy falls by 2.2 meV per atom, or 0.17 eV in all. The hops are those of the distorted supercell, with one of each kind standing for the rest.", "The search tries no hop longer than 8.2 Å, and the 6.25 eV hop is nearly that long, so it may have missed a lower path. As the potential relaxes it, the path of the 6.25 eV hop bows 2.9 Å, so there may be other ways between its ends, which weren't followed.", "In the potential, and before any correction for the cell's size, the limiting hop has a resting place on the way, 1.94 eV below the saddle.", "For comparison, r²SCAN by the DFT code puts the limiting saddle 6.58 eV above the same form of the vacancy, with the same correction for the cell's size, where HSE06 has 6.25.", "On the vacancy as r²SCAN had relaxed it, HSE06 found forces of 0.11 eV/Å (rms), and took 4 steps, which moved atoms by up to 0.09 Å. On the saddle as r²SCAN had relaxed it, HSE06 found forces of 0.14 eV/Å (rms), and took 2 steps, which moved atoms by up to 0.07 Å.", "The limiting hop has another hump, at 6.61 eV in the potential, which DFT didn't calculate, so the barrier may be higher.", "The potential's own barrier is rough, as any over 3 eV is, since a potential learns few cells that are so squeezed.", "In the supercell the potential has 6.68 eV for the saddle that limits its own easiest path, and on the same structures, with no atom moved, a second potential, PET-OMat, has 7.28 eV.", "The search follows a limited number of forms and hops, and can miss a lower path. Of 7 candidate hops, 2 were followed to a saddle.", "The remaining notes are on the crystal's structure and ground state.", "Without spin–orbit coupling, a wide gap in r²SCAN of an oxide of Bi is typically within about 10% of the measured edge of absorption."]}, "run_times": {"this_property": ["HSE06 single point, 15 runs: from 8 s (20 atoms, 18 k-points) to 82 s (79 atoms, 1 k-point, charged cell) on 16 vCPUs, summing to 10 min.", "r²SCAN single point, 15 runs: from 7 s (20 atoms, 18 k-points) to 48 s (79 atoms, 1 k-point, charged cell) on 4 vCPUs, summing to 5.6 min.", "The learned potential PET-MAD, relaxations and nudged elastic bands for a vacancy's hops, then single points of the smaller cell in PET-OMat (79 atoms, at least 2 paths, minima and saddles relaxed again with 319 atoms): 3.7 h on 16 vCPUs (AMD EPYC).", "The learned potential PET-MAD, finite-difference Hessian to precondition DFT's steps, 3 runs (79 atoms): 58 to 72 s each on 4 vCPUs, summing to 3.3 min.", "Together these used 63 vCPU-hours."]}}